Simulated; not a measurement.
{"formula": "Rb2HgBe2Br6", "space_group": "P-1", "property": "orbital make-up of the electronic states", "method": {"name": "r²SCAN+rVV10, with Löwdin's projections of the states", "program": "our DFT code", "known_error": "In our tests on 61 crystals, our DFT code and VASP agreed within 0.05 eV on a centre and 1 point on a share nine times in ten, but another choice of orbitals often changes a share by 10 to 60% of itself, and typically moves a centre by 0.1 eV, or by 0.3 for an early metal's d and 0.7 for a metal's p."}, "notes": ["Our DFT code projects the states on free atoms' orbitals, made orthogonal by Löwdin's method, and our own script averages over energy, so counts and shares are approximate.", "A shell's centre is the mean energy of the middle 80% of its filled states, over all its element's atoms, and its marks are the means around their 10% and 90% points. Its count includes its share of the bonds, so a formally empty shell has one too.", "Energies are from the valence-band top, and states are counted down to −17 eV. A shell may have gaps between its marks, so its centre is a mean and needn't be a level. Weight in a distant band can pull a mark far out, and the centre too.", "The shares of the highest filled and the lowest empty state are means over any states that are degenerate with them. Those within 0.3 eV can differ, since a flatter band nearby can outweigh that state.", "These states are calculated without spin–orbit coupling, which would split Br 4p, Hg 5d and Rb 4p.", "The remaining notes are on the crystal's structure and ground state.", "The gap of a halide in r²SCAN+rVV10 is typically 25 to 35% too narrow, by our tests.", "With spin–orbit coupling a gap in r²SCAN+rVV10 is usually too narrow, so it needn't be nearer the real one than the gap without."], "caution": "Some of these results are doubtful; see the notes after them.", "structure": {"cell": {"a": 6.947, "b": 6.735, "c": 9.242, "alpha": 77.31, "beta": 66.36, "gamma": 63.39}, "sites": [["Rb", "2i", 0.4152, 0.232, 0.7554], ["Hg", "1a", 0, 0, 0], ["Be", "2i", 0.1958, 0.3874, 0.3629], ["Br", "2i", 0.0104, 0.748, 0.4101], ["Br", "2i", 0.1641, 0.3137, 0.1622], ["Br", "2i", 0.4589, 0.733, 0.6469]], "relaxed_in": "r²SCAN+rVV10", "starting_structure": "a calculated one from the Alexandria database"}, "values": {"filled_shells": {"Rb 4p": {"electrons_per_atom": 6.0, "centre_eV": -9.82, "lower_mark_eV": -9.9, "upper_mark_eV": -9.8}, "Hg 5d": {"electrons_per_atom": 10.0, "centre_eV": -4.2, "lower_mark_eV": -4.3, "upper_mark_eV": -4.1}, "Br 4p": {"electrons_per_atom": 5.4, "centre_eV": -1.97, "lower_mark_eV": -4.0, "upper_mark_eV": -0.9}}, "shares_within_0.3_eV_of_the_valence_band_top_percent": {"Br 4p": 37, "the rest": 63}, "shares_within_0.3_eV_of_the_conduction_band_bottom_percent": {"Br 4p": 3, "the rest": 97}, "shares_of_the_highest_filled_state_percent": {"Br 4p": 42, "the rest": 58}, "shares_of_the_lowest_empty_state_percent": {"Br 4p": 3, "the rest": 97}}, "ground_state": {"method": "r²SCAN+rVV10", "program": "our DFT code", "energy_above_hull_meV_per_atom": 62, "magnetic_order": "none"}, "notes_on_the_results": {"notes": ["The highest energy at which Rb 4p holds most of the states is −9.73 eV, and the next band begins 4.85 eV above that.", "The rest of the states lies in shells that aren't named, such as most elements' outer s, or in no orbital, as between the atoms. At the valence-band top and conduction-band bottom it is so large that the named shells are a poor description. Most metals' empty p shells aren't projected on, so their neighbours' counts and shares take in part of that weight.", "The remaining notes are on the crystal's structure and ground state.", "The crystal's relaxation moved far from the starting structure."]}, "run_times": {"this_property": ["Our DFT code, r²SCAN+rVV10 single point with density of states (11 atoms, 60 k-points, 630-point k-mesh for the density of states): 48 s on 16 vCPUs (Intel Xeon)."]}}